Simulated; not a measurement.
{"defect": "a dangling bond on Si, backed by two Si and one O", "passivant": "Cl", "place": "1.3 Å into the Si from interface 1, Si(001) under SiO₂", "stack": "SiO₂ on Si(001)", "series": ["one dangling bond's passivants (at H133, a dangling bond on Si, backed by two Si and one O) in a stack of SiO₂ on Si(001), by the passivant", "Cl on the dangling bonds in a stack of SiO₂ on Si(001)"], "model": "The clean cell has 258 atoms and is 12.2 × 12.2 Å in the plane. It repeats 18 Å of Si and 12 Å of amorphous SiO₂, with no vacuum. In the plane the Si has r²SCAN's lattice constant (a = 5.444 Å). The film is one small, fully bonded network of about 2.3 g/cm³, which stands in for the glass. The channel's atoms with one, two and three bonds to O number 2, 6 and 2 at interface 1, and 4, 5 and 2 at interface 2. The cell is one of 48 networks that were annealed by switching bonds under a model of springs, with six H atoms on chosen sorts of site. The learned potential PET-MAD relaxed the lowest, and r²SCAN chose among eight for a low energy, a clean gap, a small field in the channel and a usual density. The cell was aged until 47 anneals and pushes with PET-MAD proposed nothing that r²SCAN put 0.01 eV lower. r²SCAN then relaxed its atoms and its period. A real interface has many local structures, and this is only one.", "method": "Plane-wave PAW DFT in our DFT code, with waves that fade out about a cutoff of 510 eV and end at 561, the one k-point (¼, ¼, ¼) and 0.01 eV of Gaussian smearing. The meta-GGA r²SCAN and the screened hybrid HSE06 each relaxed all the atoms, at a fixed lattice. The learned potential PET-MAD, which knows no charge, relaxed 10 starts of the bare defect and 40 with the passivant, and proposed their forms. Rough neutral single points, and then the relaxed states' orbitals, suggested which charges could be stable with the Fermi level between about -1.6 and 2.7 eV on HSE06's scale below. No charge past ±4 was tried, nor past ±2 in a cell that differs from the clean one only by an O atom or an added H. r²SCAN relaxed the likeliest forms, and any that were built by rule, with the charge +1, 0 or −1 when bare and 0 with the passivant. In each charge that the passivated one held, it also relaxed any new form among the lowest two that another learned potential found from those forms and 32 or more distortions. For the passivated defect that search had two rounds, whose starts and forms are counted together, repeats included. The second had more and other distortions, and handed up to twice as many forms to r²SCAN. HSE06 relaxed the lowest of them, and further starts. Each charge's lowest state was then solved again with a free spin and a search for lower electronic states. A charge counts only if it stays at the defect, and its periodic images are removed by this study's own solution of Komsa and Pasquarello's model for layered dielectrics. The single points are only of the charges that HSE06 holds. So small a cell can't show a shallow level. A layer's band edges are calculated apart, in the same functional on a k-mesh, and lined up by the potential at its inner atoms. They are the bulk material's, and lack a thin layer's confinement, though a monolayer's are those of the lone sheet. A crystal's have r²SCAN's shift from spin–orbit coupling, which nothing else has, and a glass's lie in the tails of its bands. No energy has vibrations or temperature.", "known_errors": "Against 10 measured activation energies of H₂'s reaction with dangling bonds and of the H's loss, with zero-point terms, HSE06 was 0.35 eV off on average (16% of their size). That missed our marks, but beat predicting no change between like cases. The others' mean misses were: HISS 0.36 eV (17%), r²SCAN 0.39 eV (18%). At the Si and Ge of a channel, its barriers counted from H₂ in the gas were on average 0.33 eV too low (21%), and its energies to free an H atom 0.48 eV too high (18%). Some of the measured barriers count from H₂ dissolved in the oxide, which could move that first error by 0.1 eV (6%) either way. Those are all in Si, SiGe, SiC or SiO₂, and no other material's, passivant's or step's energy was checked. r²SCAN's anharmonic X–H stretches were on average 2.6% from 12 measured ones, some of them on free surfaces. That failed our check, as it did no better between like cases than predicting no change. Against 10 measured levels of dangling bonds at Si and SiC under SiO₂, HSE06 was 0.58 eV off on average (28% of the gap). That failed our check, as it did no better between like cases than predicting no change. On Si its +1/0 levels were on average 0.31 eV too low (28%), and its 0/−1 levels 0.13 eV too high (12%). On SiC those of a C adatom over a second-layer C, which may not be the measured centre, were 2.01 eV too high (62%). Against 46 measured levels of main-group defects in bulk crystals, placed in the middle of such stacks' channels, HSE06 gave a value for 43, and was 0.13 eV off on average (7% of the gap). That missed our marks, but beat predicting no change between like cases. Against 24 measured levels of transition metals placed likewise, HSE06 was 0.18 eV off on average (13% of the gap). That passed our check. Against 9 measured levels in insulators, which are less surely assigned, HSE06 gave a value for 7, and was 0.54 eV off on average (8% of the insulator's calculated gap), mostly too low. That missed our marks, but beat predicting no change between like cases. Against 36 measured valence offsets at insulators, HSE06 was 0.73 eV off on average (36% of their size), mostly too low. That missed our marks, but beat predicting no change between like cases. HSE06's isotropic hyperfine couplings were a median of 22% from 9 measured ones. That missed our marks, but beat predicting no change between like cases. This stack's HSE06 barrier for holes from Si into amorphous SiO₂, as a mean over its interfaces, is 0.74 eV (17%) under the median of 4 laboratories' measurements. This stack's HSE06 barrier for electrons from the valence edge of Si into amorphous SiO₂, as a mean over its interfaces, is 0.49 eV (12%) under the median of 2 laboratories' measurements. A 4×4 k-mesh moved r²SCAN's formation energies of seven defects by up to 0.03 eV (about 1%) in a stack on Si that is 12 Å wide, and a Si vacancy's by 0.18 eV (about 5%) in one of 11 Å. The search for forms had one round unless the method says two, and it can miss a lower one, above all in a glass. After one round, a harder search put some charge over 0.1 eV lower in r²SCAN in 18 of 70 random defects, by 0.55 eV on average (19% of those formation energies) and up to 1.3. After two, a third round did so in 8 of 50 others, by 0.47 eV on average (23% of those formation energies) and up to 1.0. A state with fewer than two unpaired electrons had our DFT code's light search for lower electronic states, and its standard one lowered none of 180 such states. In 139 defects, VASP's r²SCAN levels on the same structures differed by 0.02 eV on average (0.8% of the first layer's HSE06 gap). In 73 cases drawn at random, a wider search from another seed found a passivated form over 0.1 eV lower in r²SCAN for 21, by up to 3.44 eV (74% of its binding energy). In 69 cases, VASP's r²SCAN binding energy on the same structures differed by 0.03 eV on average (0.5%).", "notes": ["The stack was built round an H atom at this site, so a larger passivant may have less room than one that was there as the insulator grew.", "In each charge the search preferred forms in which the passivant stays as a cap on that atom. One with other bonds can be lower.", "Bare: At a level outside the gap of Si, one of the two charges would in time give its carrier to those bands. It stays at the defect here, since this thin cell's gap is wider or its own atoms hold it.", "With the passivant: No other charge was run, as no form had an orbital at the defect that could take one in that range. This cell can't show a shallow level."], "conventions": "Edges, levels and orbitals count from each functional's own valence edge of Si, where that layer comes nearest to the bare defect. A built-in field makes that edge vary with depth, which moves any energy that changes the charge. A binding energy is what it takes to remove the passivant, and a reaction energy is negative where passivation gives energy off. An energy at an edge or at mid-gap has the Fermi level there in Si, and each defect in its lowest held charge. Atoms keep their numbers in the clean stack, added ones follow those, and z runs across the layers. Each near atom is at its periodic image nearest the defect, so a bond may cross the cell's edge. An IAO charge is an atom's charge in our DFT code's intrinsic atomic orbitals.", "band_edges_eV": {"HSE06": {"Si": {"valence": 0.0, "conduction": 1.13}, "amorphous SiO₂": {"valence": -3.6, "conduction": 3.87}}, "HISS": {"Si": {"valence": 0.0, "conduction": 1.41}, "amorphous SiO₂": {"valence": -4.1, "conduction": 4.44}}, "TASK": {"Si": {"valence": 0.0, "conduction": 1.0}, "amorphous SiO₂": {"valence": -3.4, "conduction": 5.1}}, "r²SCAN": {"Si": {"valence": 0.0, "conduction": 0.76}, "amorphous SiO₂": {"valence": -3.01, "conduction": 3.35}}, "G₀W₀ from HSE06, in the bulk crystal, on HSE06's scale, with no like correction to the defect's levels": {"known_error": "G₀W₀'s edges aren't shown to be better than the hybrids'. It has no vertex terms or vibrations, its gap of Si is 1.41 eV, or 26% over the 1.12 measured at room temperature, and a start from r²SCAN made seven crystals' gaps 6 to 15% narrower.", "Si": {"valence": -0.55, "conduction": 0.86}}}, "binding_energy_eV": {"against a free Cl atom": {"with both in charge 0": {"HSE06": 4.27, "HISS": 4.34, "r²SCAN": 4.4}, "at the valence edge": {"HSE06": 3.99, "HISS": 3.94, "r²SCAN": 4.4}, "at mid-gap": {"HSE06": 4.27, "HISS": 4.34, "r²SCAN": 4.4}, "at the conduction edge": {"HSE06": 4.27, "HISS": 4.34, "r²SCAN": 4.4}}}, "reaction_energy_at_mid-gap_eV": {"exchanging atoms with Cl₂ molecules": {"HSE06": -2.96, "HISS": -3.13, "r²SCAN": -3.11}, "from HCl, giving off 1/2 H₂": {"HSE06": -1.98, "HISS": -2.11, "r²SCAN": -2.14}}, "effect on the gap of Si": {"bare, it has a deep level in the gap; with the passivant, it is neutral across the gap": ["HSE06", "HISS", "r²SCAN"]}, "lowest_held_charges_as_the_Fermi_level_rises_through_that_gap": {"bare": {"HSE06": ["+1", "0"], "HISS": ["+1", "0"], "TASK": ["0", "−1"], "r²SCAN": ["+1", "0"]}, "passivated": {"HSE06": ["0"], "HISS": ["0"], "r²SCAN": ["0"]}}, "charge_transition_levels_eV": {"bare": {"+1/0": {"HSE06": 0.28, "HISS": 0.4, "TASK": -0.13, "r²SCAN": 0.0}, "0/−1": {"HSE06": 1.22, "HISS": 1.57, "TASK": 1.0, "r²SCAN": 0.97}}, "passivated": "No deep level was found."}, "agreement_of_the_functionals": {"spread_of_the_binding_energy_at_mid-gap": "0.13 eV, or 3% of HSE06's binding energy", "all_give_the_reaction_with_the_elements_one_sign": true, "all_give_one_effect_on_the_gap": true}, "bare_at_mid-gap_in_HSE06": [{"charge": "0", "net_spin_moment_mu_B": 1, "atoms": [{"atom": "Si128", "bonds_angstrom": {"O181": 1.639, "Si112": 2.326, "Si117": 2.331}, "bond_angles_degrees": [103.8, 104.8, 113.2], "iao_charge": 0.54, "iao_charge_in_the_clean_stack": 0.69}], "largest_move_of_a_host_atom_angstrom": {"within 5 Å": 0.03, "beyond": 0.01}, "hirshfeld_spins": {"Si128": 0.58}, "hyperfine_couplings_MHz": [{"atom": "Si128", "isotope": "Si-29", "isotropic": -437.6, "principal_values": [-567.9, -373.8, -371.0]}, {"atom": "Si117", "isotope": "Si-29", "isotropic": -36.2, "principal_values": [-52.8, -28.7, -27.1]}, {"atom": "Si112", "isotope": "Si-29", "isotropic": -34.3, "principal_values": [-48.3, -28.5, -26.3]}, {"atom": "O181", "isotope": "O-17", "isotropic": -28.8, "principal_values": [-44.1, -21.5, -20.7]}], "localised_orbitals": [{"eV": -0.09, "spin": "up", "filling": 1.0, "share_on_the_near_atoms": 0.69, "largest_shares": {"Si128": 0.36, "Si117": 0.08, "Si112": 0.07}}], "included_correction_for_periodic_images_eV": 0.0}], "passivated_in_HSE06": [{"charge": "0", "net_spin_moment_mu_B": 0, "atoms": [{"atom": "Cl259", "bonds_angstrom": {"Si128": 2.043}, "iao_charge": -0.27}, {"atom": "Si128", "bonds_angstrom": {"O181": 1.62, "Cl259": 2.043, "Si117": 2.315, "Si112": 2.318}, "bond_angles_degrees": [104.8, 107.2, 107.7, 109.1, 111.7, 115.8], "iao_charge": 0.85, "iao_charge_in_the_clean_stack": 0.69}], "new_bonds_angstrom": {"Si128–Cl259": 2.04}, "largest_move_of_a_host_atom_angstrom": {"within 5 Å": 0.14, "beyond": 0.1}, "included_correction_for_periodic_images_eV": 0.0, "near_atoms_angstrom": {"Cl259": [-0.21, 0.6, 0.8], "Si128": [0.21, -0.6, -0.8], "O181": [0.67, -2.04, -0.24], "Si117": [-1.74, -0.93, -2.02], "Si112": [2.02, 0.19, -2.01], "O256": [3.39, 0.96, 0.81], "O216": [-0.93, 3.42, 1.07], "O239": [-3.22, -1.79, 0.76], "Si130": [1.2, -3.54, -0.57], "Si123": [3.88, 0.3, -0.59], "Si129": [-1.21, 3.8, -0.49], "O213": [0.52, 1.1, 3.83], "Si108": [-2.25, 0.97, -3.24], "Si110": [1.42, 2.12, -3.19], "O199": [-1.36, -0.8, 3.79], "Si162": [-0.97, 0.66, 4.31], "Si107": [-1.09, -2.78, -3.33], "Si101": [2.61, -1.65, -3.33], "O221": [-2.07, 1.69, 3.73]}}], "higher_forms_with_the_passivant": {"charge 0": {"r²SCAN": [{"eV_higher": 0.76, "net_spin_moment_mu_B": 0, "new_bonds_angstrom": {"Si118–O216": 1.65, "Si128–Cl259": 2.06, "Si129–Si153": 2.33}, "broken_bonds_angstrom": {"Si118–Si129": 3.08, "Si153–O216": 3.48}}]}}, "run_times": ["r²SCAN relaxation in our DFT code, 6 runs (257 to 258 atoms): 66 to 198 s each on 16 vCPUs (AMD EPYC).", "search of the defect's forms with the learned potential PET-MAD, 3 runs (257 to 258 atoms): 154 to 447 s each on 16 vCPUs (AMD EPYC, Intel Xeon).", "r²SCAN single point with a search for lower states in our DFT code, 4 runs (257 to 258 atoms): 107 to 198 s each on 16 vCPUs (AMD EPYC).", "r²SCAN rough single points on the proposed forms in our DFT code, 3 runs (257 to 258 atoms): 48 to 103 s each on 16 vCPUs (AMD EPYC, AMD EPYC 9755, Intel Xeon).", "HSE06 relaxation in our DFT code, 2 runs (258 atoms): 16 to 20 s each on one H100.", "HSE06 single point with a search for lower states in our DFT code, 4 runs (257 to 258 atoms): 31 to 43 s each on one H200.", "HSE06 relaxation in our DFT code, 3 runs (257 atoms): 221 to 803 s each on 16 vCPUs (AMD EPYC).", "HISS single point with a search for lower states in our DFT code, 4 runs (257 to 258 atoms): 52 to 60 s each on one H200.", "TASK single point with a search for lower states in our DFT code, 4 runs (257 to 258 atoms): 103 to 207 s each on 16 vCPUs (AMD EPYC).", "r²SCAN relaxation in our DFT code, 3 runs (258 atoms): 11 to 13 s each on one H100.", "relaxations with a learned potential, and not DFT, 2 runs (258 atoms): 4 s each on one shared H100.", "r²SCAN single point with a search for lower states in our DFT code (258 atoms): 11 s on one H100.", "HSE06 single point with a search for lower states in our DFT code (258 atoms): 35 s on one H100.", "HISS single point with a search for lower states in our DFT code (258 atoms): 51 s on one H100."]}